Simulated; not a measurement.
{"property": "core-level binding energies and their shifts (XPS)", "surface": "Mo(110), with half a layer of O in threefold hollows (2×1)", "species": "GeH4 (germane), after a reaction on the surface. It is split into GeH3 (bonded to the surface's Mo) and H (bonded to the surface's Mo). Within the adsorbate 1 Ge–H bond opened.", "structure_from": "r²SCAN+rVV10 in our DFT code relaxed it, after a search with a learned potential. That search was for the whole adsorbate and met this product on the way, so other products may lie lower, and the barrier to it wasn't calculated. In that functional it lies at -1.47 eV from the clean slab and the free adsorbate.", "series": ["Core levels of the products of the adsorption of the hydrides of Ge, As, Se and Br on Mo(110), with half a layer of O in threefold hollows (2×1), changing the element", "Core levels of the products of the adsorption of the compounds MH4 on Mo(110), with half a layer of O in threefold hollows (2×1), changing the central atom M", "Core levels of the products of the adsorption of GeH4 on metals with adsorbed O, changing the metal, with its usual cover of O", "Core levels of the products of the adsorption of GeH4 on the metals, nitrides and oxides that meet in selective deposition, changing the surface"], "slab": "The slab was cut from the bulk crystal, with 4 atomic layers. The lowest 2 are held at the bulk's places. Here its cell has 64 Mo, 8 O, Ge and 4 H in all, on 1.12 nm², which makes 0.89 of the added species per nm². The pattern of O is borrowed from W(110).", "definition": "A binding energy is the energy that takes one electron out of that atom's core shell, with the other electrons relaxed and the nuclei held, as in the main line of an X-ray photoelectron spectrum (XPS). It counts from the Fermi level. For a shift from a gas, the clean face's work function is added. A shift is this line less the other, so that a positive one is a higher binding energy. Its initial-state part is the change in the depth of the shell's Kohn–Sham level without a hole, and its final-state part is the rest, which is negative where the hole is better screened. Satellites, multiplets and vibrations are left out.", "method": "Plane-wave PAW DFT in VASP 6.6.1, in r²SCAN, RPBE and PBEsol, all on that one structure, with a cutoff of 450 eV, real-space projectors, Gaussian smearing of 0.15 eV, a Γ-centred 3×3 mesh, and the Coulomb kernel cut off across the vacuum. The PAW files are Mo_sv, O, Ge_d and H. Each energy is the difference of two self-consistent total energies, with and without the hole (ΔSCF). The hole is spherical and has no spin, and the rest of the core is frozen. The runs have no spin. The electron goes to the Fermi level. Our own classical correction, for a charge and its mirror image with the calculated dipole, takes out the repulsion of the hole's periodic images. Ge's 3d shell is in the valence, so a hole in its 3p shell stands in for one in 3d. Charges are Bader's, from critic2, and count the hole's own. They're only a rough guide to a shift, since a hole makes its atom's basin swell, and the border between two atoms of one element moves easily. So a species' gain of Bader electrons overstates what the hole draws from the slab, most of all where its atom is bonded to the surface. A bond here is a distance within about 0.4 Å of the sum of two covalent radii.", "scale": "The calculation gives only differences, so each functional is made to match one measured line of each element, which no shift depends on: Ge 3d5/2 at 36.85 eV in GeH4 gas (our estimate from the unresolved doublet's 36.9 eV in Perry and Jolly, 1973, on a later calibration); Mo 3d5/2 at 227.9 eV from the Fermi level in molybdenum (as given by the X-Ray Data Booklet).", "known_errors": "Our lab check was on faces of metals, clean and with atoms or small molecules. r²SCAN missed 19 measured shifts of the substrate's own top atoms by 0.07 eV on average, or 20% of their mean size (RPBE by 0.06 eV and PBEsol by 0.06 eV), and by 0.1 at most, and had the right sign in 15 of the 15 of 0.2 eV or more. It missed 34 binding energies by 0.20 eV on average, or 0.05% (RPBE by 0.26 eV and PBEsol by 0.27 eV), and by 0.7 at most. In a change of those from one species or surface to another it missed by 0.29 eV, or 23% of the changes' mean size. That met our own marks. It had no case like this one, with such a species on this sort of substrate, so these values' errors may be larger. On the molecules by which we chose the PAW files, r²SCAN's shifts differed on average from those of all-electron PySCF, whose whole core relaxes, by 0.04 eV for Ge (1%; 5 molecules; 0.10 eV in the final-state part alone) and 0.17 eV for Mo (3%; 4 molecules; 0.04 eV in the final-state part alone). In tests on Al, Cu or Ru, a line moved by 0.02 eV on average and 0.07 at most with the holes twice as far apart, at the same coverage (6 holes, in PBEsol); by 0.01 eV on average and 0.02 at most with a finer k-mesh (6 holes, in PBEsol); by 0.04 eV on average and 0.14 at most with a cutoff of 600 eV and exact projectors (6 holes, in r²SCAN). At the top of a tall species the holes' distance moved one by 0.11 eV. No thicker slab of a metal was tested. No shift of a surface species from a free molecule was checked against measurements, and such a one also has the error of the face's vacuum level. The lines are for this coverage, and include the field of the species in the other cells. In three PBEsol tests outside metals, a quarter of the coverage moved a line by 0.14 to 0.37 eV, or 14 to 27% of the species' change to the vacuum level. A line also depends on its structure: bonds 0.02 Å shorter moved one molecule's Hf 4f by 0.22 eV.", "substrate": {"about": "Its own lines are of a hole in a supercell of 64 atoms of the bulk crystal, at the slab's calculated lattice. The scales' crystals have lattices of their own, so even a pure metal's line can differ a little from the one that sets its scale.", "binding_energy_eV": {"Mo 3d5/2": {"r²SCAN": 227.9, "RPBE": 227.9, "PBEsol": 227.9}}, "clean_face's_work_function_eV": {"r²SCAN": 5.09, "RPBE": 4.9, "PBEsol": 5.16}, "work_function_with_the_species_in_r²SCAN_eV": 5.0}, "lines": [{"line": "Ge 3d5/2", "atom": "Ge1", "which_is": "Ge in GeH3, bonded to 3 H, and to 3 Mo of the surface", "atoms_like_it_with_itself": 1, "bond_lengths_ang": {"H": [1.53, 1.53, 1.74], "surface Mo": [2.65, 2.74, 3.0]}, "height_over_the_clean_face's_outermost_heavy_atom_ang": 1.2, "binding_energy_eV": {"r²SCAN": 29.17, "RPBE": 29.28, "PBEsol": 29.23}, "shifts": [{"from": "free GeH4's Ge bonded to 4 H", "eV": {"r²SCAN": -2.59, "RPBE": -2.66, "PBEsol": -2.46}, "initial-state_part_in_r²SCAN_eV": 0.88, "final-state_part_in_r²SCAN_eV": -3.47}], "in_r²SCAN": {"bader_charge_without_and_with_the_hole_e": [0.71, 0.56], "species'_gain_of_bader_electrons_with_the_hole": 0.85, "correction_for_the_hole's_images_already_included_eV": -0.01}}, {"line": "Mo 3d5/2", "atom": "Mo2", "which_is": "surface Mo bonded to H, O and 10 Mo, and to Ge of the species", "atoms_like_it_with_itself": 2, "bond_lengths_ang": {"H": [1.91], "O": [2.1], "Mo": "2.61 to 3.21", "species Ge": [2.74]}, "height_over_the_clean_face's_outermost_heavy_atom_ang": -1.1, "binding_energy_eV": {"r²SCAN": 228.03, "RPBE": 228.0, "PBEsol": 227.98}, "shifts": [{"from": "the substrate's own line", "eV": {"r²SCAN": 0.14, "RPBE": 0.1, "PBEsol": 0.09}, "initial-state_part_in_r²SCAN_eV": 0.22, "final-state_part_in_r²SCAN_eV": -0.08}], "in_r²SCAN": {"bader_charge_without_and_with_the_hole_e": [0.46, -0.01], "range_of_the_like_atoms'_initial-state_shifts_from_this_one_eV": [0.0, 0.08], "correction_for_the_hole's_images_already_included_eV": 0.0}}, {"line": "Mo 3d5/2", "atom": "Mo3", "which_is": "surface Mo bonded to 2 O, H and 10 Mo", "atoms_like_it_with_itself": 1, "bond_lengths_ang": {"O": [2.03, 2.06], "H": [2.08], "Mo": "2.64 to 3.17"}, "height_over_the_clean_face's_outermost_heavy_atom_ang": -1.1, "binding_energy_eV": {"r²SCAN": 228.3, "RPBE": 228.25, "PBEsol": 228.24}, "shifts": [{"from": "the substrate's own line", "eV": {"r²SCAN": 0.41, "RPBE": 0.35, "PBEsol": 0.34}, "initial-state_part_in_r²SCAN_eV": 0.51, "final-state_part_in_r²SCAN_eV": -0.1}], "in_r²SCAN": {"bader_charge_without_and_with_the_hole_e": [0.73, 0.26], "correction_for_the_hole's_images_already_included_eV": 0.0}}, {"line": "Mo 3d5/2", "atom": "Mo4", "which_is": "surface Mo bonded to 2 O and 10 Mo, and to Ge of the species", "atoms_like_it_with_itself": 1, "bond_lengths_ang": {"O": [2.04, 2.06], "Mo": "2.65 to 3.17", "species Ge": [3.0]}, "height_over_the_clean_face's_outermost_heavy_atom_ang": -1.1, "binding_energy_eV": {"r²SCAN": 228.23, "RPBE": 228.19, "PBEsol": 228.18}, "shifts": [{"from": "the substrate's own line", "eV": {"r²SCAN": 0.34, "RPBE": 0.29, "PBEsol": 0.29}, "initial-state_part_in_r²SCAN_eV": 0.43, "final-state_part_in_r²SCAN_eV": -0.09}], "in_r²SCAN": {"bader_charge_without_and_with_the_hole_e": [0.65, 0.18], "correction_for_the_hole's_images_already_included_eV": 0.0}}, {"line": "Mo 3d5/2", "atom": "Mo5", "which_is": "surface Mo bonded to H, O and 10 Mo", "atoms_like_it_with_itself": 1, "bond_lengths_ang": {"H": [1.88], "O": [2.03], "Mo": "2.64 to 3.19"}, "height_over_the_clean_face's_outermost_heavy_atom_ang": -1.1, "binding_energy_eV": {"r²SCAN": 228.1, "RPBE": 228.06, "PBEsol": 228.04}, "shifts": [{"from": "the substrate's own line", "eV": {"r²SCAN": 0.2, "RPBE": 0.16, "PBEsol": 0.15}, "initial-state_part_in_r²SCAN_eV": 0.28, "final-state_part_in_r²SCAN_eV": -0.08}], "in_r²SCAN": {"bader_charge_without_and_with_the_hole_e": [0.52, 0.07], "correction_for_the_hole's_images_already_included_eV": 0.0}}], "agreement_of_the_functionals": {"shifts_whose_sign_they_agree_on": 4, "shifts_whose_sign_they_disagree_on": 0, "other_shifts_within_0.1_eV_of_zero_in_one_or_more": 1, "their_mean_span": "0.09 eV, or 12% of the shifts' mean size"}, "clean_face's_top_atoms'_binding_energies_in_r²SCAN_eV": ["Mo bonded to 2 O and 10 Mo, 1.1 Å deep: 228.29", "Mo bonded to O and 10 Mo, 1.2 Å deep: 228.05", "Mo bonded to 14 Mo, 3.4 Å deep: 228.01"], "structure": {"about": "In Å, with z along the outward normal. The atoms with lines are numbered, and the rest of the species and the slab's nearest atoms follow.", "cell_ang": [[10.891, 0.0, 0.0], [-3.63, 10.268, 0.0], [0.0, 0.0, 20.0]], "atoms": ["Ge1 0.00 0.00 0.00", "Mo2 0.18 1.51 -2.27", "Mo3 -0.60 -3.71 -2.27", "Mo4 -1.55 -1.15 -2.30", "Mo5 2.03 -3.61 -2.30", "H -1.27 -0.42 0.74", "H 1.06 0.42 1.02", "H -0.66 1.51 -0.56", "H 0.84 -2.72 -1.14", "O -2.04 -2.79 -1.15", "O 3.49 -2.78 -1.14", "O -2.97 -0.20 -1.18", "O -1.12 -5.35 -1.15", "O 1.71 2.40 -1.14", "Mo -2.43 1.44 -2.28", "Mo 1.09 -1.02 -2.19", "Mo -2.41 -2.39 -4.50", "Mo 3.02 -2.38 -4.47", "Mo 2.92 -6.15 -2.34", "Mo -1.51 -4.96 -4.49", "Mo -0.60 0.18 -4.52", "Mo 1.20 -4.95 -4.53", "Mo 0.33 -6.27 -2.27", "O 2.68 -0.19 -1.10", "Mo 0.31 -2.38 -4.52", "Mo 1.23 2.76 -4.51", "Mo -4.36 -1.04 -2.36", "Mo -3.43 -3.59 -2.36", "Mo 4.87 -3.72 -2.28", "Mo 3.04 1.41 -2.29", "Mo -1.51 2.75 -4.53", "O 4.35 -5.35 -1.16"]}, "run_times": ["the ground state of a slab in VASP, in PBEsol and then RPBE and then r²SCAN (77 atoms): 2,480 s on 16 vCPUs (AMD EPYC).", "a core hole of a slab in VASP, in PBEsol and then RPBE and then r²SCAN, 5 runs (77 atoms): 2,547 to 4,023 s each on 16 vCPUs (AMD EPYC, Intel Xeon)."]}